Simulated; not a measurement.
{"material": "amorphous Co₇₇Ta₁₂B₁₁", "nominal_atomic_percent": {"B": 11.0, "Co": 77.0, "Ta": 12.0}, "how_its_cells_were_made": "The learned potential PET-OMat-S 1.0 cooled 4 melts of about 100 atoms (starting temperature 3600 to 4300 K) at 100 to 120 K/ps, with its pressure corrected to DFT's, to 45% of their starting temperature, and then to 300 K in a few ps. VASP, in r²SCAN at one k-point, with collinear spin from a ferromagnetic start, then relaxed each glass's atoms and volume at 0 K. So fast a quench leaves more disorder than a real glass has, and the composition may really crystallise or unmix.", "cell": "Number 2 of 4. One cell's values scatter about the glass's.", "atoms_in_the_cell": {"B": 11, "Co": 77, "Ta": 12}, "structure": {"method": "A learned potential's quench, relaxed in r²SCAN by VASP.", "cubic_cell_side_angstrom": 10.331, "positions_angstrom": {"B": [[9.24, 0.51, 6.57], [5.52, 9.14, 9.12], [4.83, 3.4, 7.05], [0.91, 5.18, 7.99], [3.86, 1.3, 0.03], [9.75, 4.62, 0.28], [0.41, 7.2, 5.45], [6.2, 5.4, 5.23], [10.31, 10.06, 10.04], [6.1, 3.47, 10.33], [8.64, 6.78, 3.33]], "Co": [[10.1, 5.16, 6.21], [8.83, 9.27, 1.84], [2.93, 2.08, 6.92], [6.58, 6.57, 3.59], [8.14, 4.91, 4.63], [6.84, 9.33, 0.34], [1.67, 6.66, 2.09], [5.49, 1.86, 4.26], [10.28, 8.28, 3.48], [1.7, 9.72, 4.61], [3.32, 8.81, 8.54], [6.27, 5.08, 9.07], [5.47, 9.32, 7.09], [7.42, 7.29, 1.58], [4.95, 5.37, 6.85], [0.7, 8.49, 1.01], [3.92, 3.71, 5.32], [2.47, 2.25, 9.24], [6.47, 3.52, 5.83], [2.96, 7.44, 0.25], [4.37, 9.56, 0.38], [10.07, 9.12, 5.9], [7.23, 0.85, 5.67], [0.4, 6.34, 9.86], [3.18, 1.26, 4.64], [5.14, 1.41, 6.56], [5.0, 7.13, 8.28], [2.45, 6.55, 8.39], [4.4, 6.3, 4.65], [3.14, 4.91, 1.4], [0.4, 0.36, 1.7], [0.75, 4.24, 1.91], [0.79, 1.26, 5.68], [0.86, 3.12, 7.58], [2.22, 2.01, 1.27], [4.68, 2.9, 8.92], [9.12, 1.64, 8.28], [3.02, 4.23, 7.85], [3.84, 7.74, 6.36], [4.28, 0.54, 8.58], [5.61, 8.7, 2.29], [7.02, 0.42, 2.74], [9.42, 4.36, 8.54], [10.02, 3.42, 3.91], [6.61, 2.65, 1.84], [9.06, 2.09, 2.03], [9.84, 7.13, 7.71], [7.2, 7.89, 8.51], [1.21, 1.73, 3.32], [9.72, 6.57, 1.61], [7.8, 9.06, 6.39], [1.04, 8.45, 9.06], [3.13, 3.05, 3.12], [1.65, 4.45, 9.87], [4.35, 3.11, 0.88], [2.15, 10.28, 10.32], [9.0, 8.14, 10.09], [1.64, 8.26, 6.74], [7.71, 2.55, 3.94], [6.03, 1.27, 0.0], [8.76, 7.13, 5.31], [2.56, 5.14, 3.64], [4.07, 5.32, 9.68], [0.19, 5.8, 3.88], [8.46, 0.64, 0.13], [7.59, 8.74, 3.94], [5.49, 7.34, 0.17], [5.97, 5.24, 1.15], [4.21, 6.8, 2.36], [8.19, 5.97, 10.01], [1.58, 3.4, 5.21], [2.29, 7.5, 4.29], [9.18, 9.55, 8.28], [8.11, 3.3, 0.0], [7.0, 0.17, 8.36], [3.2, 10.06, 6.41], [6.26, 7.38, 5.92]], "Ta": [[8.29, 4.59, 2.2], [4.56, 0.97, 2.24], [2.21, 5.72, 6.06], [9.02, 2.88, 6.14], [1.13, 0.4, 7.94], [6.94, 2.72, 8.15], [0.15, 2.31, 10.2], [5.38, 4.24, 3.31], [5.06, 9.52, 4.58], [9.32, 0.47, 4.09], [2.72, 9.1, 2.39], [7.69, 5.58, 7.12]]}}, "density": {"method": "The volume that VASP's r²SCAN gave after the learned potential's quench.", "known_error": "Against 31 measured amorphous metals it was 3% high on average, and its root-mean-square error in a change was 9%.", "g_per_cm3": 10.3}}